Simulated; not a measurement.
{"formula": "Ca2AlTaO6", "space_group": "P2_1/c", "property": "lattice thermal conductivity", "of": {"temperature_K": 300}, "method": {"name": "the phonons' Boltzmann equation with three-phonon, four-phonon and isotope scattering, and wave-like tunnelling between branches, on forces from r²SCAN", "program": "The DFT code, phono3py 4.13 and FourPhonon 1.3, with our own scripts for the force constants", "known_error": "In our test of r²SCAN near 300 K on 44 crystals that are bonded in three dimensions, it lay typically 13% above single crystals' measured values and 50% above polycrystals', and one in ten was off by a factor of 2."}, "notes": ["The crystal is taken as perfectly ordered, and any mixing of its elements on one kind of site, as in a solid solution, would usually lower the conductivity, and greatly if their masses differ widely.", "The conductivity is a mean over directions, for the perfect lattice as it is at 0 K, whether or not that survives to this temperature.", "The force constants were fitted to the forces in 70 randomly displaced supercells, with Born charges found by perturbation theory with r²SCAN.", "The strongest bonds set the cubic forces' share, which says little of a loosely held atom.", "The carriers' medians are weighted by the heat that each mode carries, and that of the free path needn't be the product of the other two. These medians follow whichever modes still carry the heat, so more scattering can raise them.", "Branches are counted from the lowest at each wavevector.", "The phonons' mesh has 315 wavevectors, and a listed mode's share of the heat is that of all its equivalent wavevectors together. The modes nearest Γ also stand for the longer waves that the mesh misses, so their shares, and those of the lowest frequencies, depend on the mesh.", "Tunnelling between branches is in the conductivity, and is left out of the shares of the heat and of the medians.", "The grains' walls are taken to scatter every phonon. The values by axis within one grain have the bulk crystal's tunnelling.", "Wavevectors q are in the reciprocal axes of the conventional cell.", "The values leave out spin–orbit coupling.", "The remaining notes are on the crystal's structure and ground state.", "In a wide-gap oxide of Ti, V, Nb, Ta, Mo or W, the gap in r²SCAN is typically 0 to 15% below the measured edge of absorption, by our tests."], "structure": {"cell": {"a": 5.361, "b": 5.423, "c": 9.299, "beta": 125.07}, "sites": [["Ca", "4e", 0.2415, 0.0359, 0.749], ["Al", "2a", 0, 0, 0], ["Ta", "2d", 0.5, 0, 0.5], ["O", "4e", 0.1705, 0.2173, 0.4627], ["O", "4e", 0.2449, 0.709, 0.4621], ["O", "4e", 0.3172, 0.0163, 0.2452]], "relaxed_in": "r²SCAN", "starting_structure": "a calculated one from the Open Quantum Materials Database"}, "values": {"conductivity_W_per_m_K": 6.5, "conductivity_by_axis_W_per_m_K": {"a": 6.6, "b": 6.2, "c": 6.4}, "principal_conductivities_W_per_m_K": [6.2, 6.4, 6.9], "isotopically_pure_conductivity_W_per_m_K": 6.5, "conductivity_in_100_nm_grains_W_per_m_K": 4.6, "conductivity_by_axis_within_one_100_nm_grain_W_per_m_K": {"a": 4.6, "b": 4.4, "c": 4.5}, "frequency_below_which_heat_is_carried_in_100_nm_grains_cm-1": {"50%": 95, "90%": 379}, "percent_of_heat_by_the_lowest_three_branches_in_100_nm_grains": 56, "lattice_thermal_diffusivity_mm2_per_s": 2.3, "isochoric_heat_capacity_MJ_per_m3_K": 2.83, "heat_carriers": {"median_free_path_nm": 37, "median_speed_km_per_s": 3.7, "median_lifetime_ps": 9.2, "percent_of_heat_capacity_that_carries_half_the_heat": 0.57}, "frequency_below_which_heat_is_carried_cm-1": {"50%": 80, "90%": 304}, "percent_of_heat_by_frequency_cm-1": {"0 to 50": 20, "50 to 100": 46, "100 to 150": 11, "150 to 200": 5, "200 to 250": 5, "250 to 300": 3, "300 to 350": 2, "350 to 400": 2, "400 to 450": 2, "over 450": 4}, "percent_of_heat_by_branch": {"1": 21, "2": 24, "3": 24, "4": 2, "5": 4, "6": 2, "7 to 60": 23}, "modes_that_carry_the_most_heat": [{"branch": 3, "at": "q = (1/9, 0, 0)", "equivalent_wavevectors": 2, "frequency_cm-1": 65, "speed_km_per_s": 7.3, "lifetime_ps": 21, "percent_of_heat": 3.9}, {"branch": 3, "at": "q = (0, 1/7, 0)", "equivalent_wavevectors": 2, "frequency_cm-1": 64, "speed_km_per_s": 6.8, "lifetime_ps": 18, "percent_of_heat": 3.3}, {"branch": 3, "at": "q = (1/9, 0, −1/5)", "equivalent_wavevectors": 2, "frequency_cm-1": 59, "speed_km_per_s": 7.1, "lifetime_ps": 19, "percent_of_heat": 3.2}, {"branch": 3, "at": "q = (0, 1/7, 1/5)", "equivalent_wavevectors": 4, "frequency_cm-1": 93, "speed_km_per_s": 6.7, "lifetime_ps": 11, "percent_of_heat": 3.1}, {"branch": 3, "at": "q = (1/9, 1/7, 0)", "equivalent_wavevectors": 4, "frequency_cm-1": 90, "speed_km_per_s": 6.6, "lifetime_ps": 9.3, "percent_of_heat": 2.6}, {"branch": 3, "at": "q = (1/9, 1/7, −1/5)", "equivalent_wavevectors": 4, "frequency_cm-1": 85, "speed_km_per_s": 6.5, "lifetime_ps": 9.1, "percent_of_heat": 2.5}, {"branch": 2, "at": "q = (0, 1/7, 0)", "equivalent_wavevectors": 2, "frequency_cm-1": 42, "speed_km_per_s": 4.6, "lifetime_ps": 28, "percent_of_heat": 2.4}, {"branch": 3, "at": "q = (0, 0, 1/5)", "equivalent_wavevectors": 2, "frequency_cm-1": 65, "speed_km_per_s": 7.2, "lifetime_ps": 13, "percent_of_heat": 2.4}], "heat_capacity_weighted_anharmonic_linewidth_percent_of_frequency": 1.8, "cubic_forces_at_classical_thermal_displacements_percent_of_harmonic": 13, "four_phonon_percent_of_heat_carrying_phonons_scattering": 6, "tunnelling_percent_of_conductivity": 9}, "ground_state": {"method": "r²SCAN", "program": "dft", "energy_above_hull_meV_per_atom": 0, "magnetic_order": "none"}, "notes_on_the_results": {"notes": ["The direction of the lowest principal value lies along b.", "The conductivity would be 6% higher without four-phonon scattering, and 1% lower in the relaxation-time approximation.", "Our own correction for the longest sound waves, which phono3py's mesh samples poorly, gives 17% of the conductivity.", "Tunnelling isn't calculated again for the mean values without four-phonon scattering, with one isotope of each element and in grains, but is held at 0.61 W/(m K).", "By the fitted force constants, the lowest optical mode at Γ is 107 cm⁻¹, moving the atoms mostly along a, with 69% of its kinetic energy on Ta, 19% on Ca and 11% on O; and the lowest mode of the waves that double the cell, at q = (0, 0, 1/2), is 82 cm⁻¹, moving the atoms mostly along a, with 58% of its kinetic energy on Ta, 19% on O and 19% on Ca.", "A separate calculation of its harmonic spectrum, by frozen waves, found no imaginary mode at its own wavevectors."]}, "run_times": {"this_property": ["Drawing of randomly displaced supercells: 2 s on 4 vCPUs (AMD EPYC).", "r²SCAN single point, 70 runs: from 7 s (60 atoms, 2×2×2 k-mesh) to 23 s (100 atoms, 2×2×2 k-mesh) on 16 vCPUs (AMD EPYC), summing to 15 min.", "r²SCAN single point, 4 runs (60 atoms, 6 k-points): 18 to 19 s each on 4 vCPUs (AMD EPYC), summing to 75 s.", "r²SCAN DFPT permittivity and Born charges with their ground state (20 atoms, 36 k-points, further k-points of its own for the field's response): 12 s on 16 vCPUs (AMD EPYC).", "phono3py and FourPhonon, phonon Boltzmann transport with three-phonon scattering and randomly sampled four-phonon processes, after a fit of force constants to given forces (20 atoms, 315 three-phonon q-points): 5.1 min on 16 vCPUs (AMD EPYC).", "Together these used 5.6 vCPU-hours."]}}